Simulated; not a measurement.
{"material": "amorphous Al₇₅Y₁₃.₃Ni₁₁.₇", "nominal_atomic_percent": {"Al": 75.0, "Ni": 11.7, "Y": 13.3}, "how_its_cells_were_made": "The learned potential PET-MAD-S 1.6 cooled 6 melts of about 99 atoms (starting temperature 1700 to 2100 K) at 19 to 23 K/ps, with its pressure corrected to DFT's, to 45% of their starting temperature, and then to 300 K in a few ps. VASP, in r²SCAN at one k-point, without spin, then relaxed each glass's atoms and volume at 0 K. So fast a quench leaves more disorder than a real glass has, and the composition may really crystallise or unmix.", "cell": "Number 1 of 6. One cell's values scatter about the glass's.", "atoms_in_the_cell": {"Al": 75, "Ni": 12, "Y": 13}, "structure": {"method": "A learned potential's quench, relaxed in r²SCAN by VASP.", "cubic_cell_side_angstrom": 12.038, "positions_angstrom": {"Al": [[12.03, 9.78, 7.76], [0.99, 1.4, 1.87], [3.57, 7.11, 11.05], [2.3, 2.78, 9.22], [9.72, 8.26, 4.19], [6.03, 2.31, 4.4], [11.42, 6.06, 4.33], [10.8, 12.03, 2.25], [7.08, 10.17, 10.73], [11.42, 7.34, 11.75], [5.18, 7.91, 9.14], [6.26, 7.19, 11.71], [9.84, 4.2, 6.94], [9.75, 2.81, 10.04], [9.91, 4.41, 2.58], [11.58, 3.46, 0.73], [7.32, 8.65, 7.55], [9.43, 10.33, 6.59], [6.95, 2.57, 11.74], [10.73, 5.27, 9.25], [7.34, 6.31, 2.14], [2.98, 9.59, 7.72], [7.14, 0.43, 2.82], [2.07, 7.11, 1.17], [3.5, 5.15, 3.96], [0.43, 0.87, 4.31], [6.37, 10.01, 3.93], [7.31, 0.01, 5.73], [1.96, 4.49, 1.86], [9.22, 1.79, 1.0], [2.6, 11.35, 3.12], [6.35, 5.04, 10.12], [0.19, 3.57, 3.51], [9.01, 10.78, 3.81], [10.81, 10.17, 11.65], [1.97, 2.1, 6.66], [11.64, 2.78, 5.88], [8.17, 6.98, 9.49], [9.81, 7.02, 1.93], [4.35, 3.84, 6.15], [4.88, 11.45, 11.87], [5.34, 10.14, 6.61], [1.93, 7.15, 4.23], [4.78, 11.95, 4.65], [7.34, 11.46, 8.36], [8.59, 0.45, 10.72], [10.22, 8.77, 9.53], [7.35, 3.45, 2.28], [1.42, 0.02, 8.51], [8.65, 10.84, 1.06], [3.18, 0.57, 10.4], [0.75, 10.48, 1.36], [7.2, 5.84, 7.11], [6.09, 5.14, 4.22], [0.35, 7.26, 9.01], [4.79, 10.65, 9.34], [3.19, 9.4, 4.95], [5.02, 1.64, 1.38], [7.38, 3.16, 6.46], [6.29, 9.7, 1.21], [8.78, 5.28, 4.77], [8.76, 8.38, 0.0], [1.35, 7.88, 6.64], [2.33, 11.71, 5.87], [7.26, 2.36, 9.0], [3.84, 5.16, 8.88], [2.7, 2.59, 0.12], [4.79, 2.84, 10.19], [11.82, 2.42, 8.5], [11.52, 0.2, 6.65], [9.3, 1.42, 7.48], [3.43, 9.73, 1.01], [7.22, 7.55, 4.83], [10.5, 11.46, 9.15], [0.03, 8.01, 2.49]], "Ni": [[7.95, 8.67, 2.64], [2.12, 9.0, 2.76], [6.08, 0.64, 10.16], [4.92, 9.1, 11.27], [2.73, 7.25, 8.7], [11.86, 5.72, 1.6], [5.82, 4.05, 8.03], [2.82, 0.23, 0.8], [8.41, 4.61, 8.85], [10.34, 9.57, 2.03], [6.97, 0.26, 0.48], [4.93, 11.46, 2.3]], "Y": [[10.0, 7.24, 6.91], [9.31, 1.94, 4.36], [1.21, 5.0, 6.92], [1.32, 5.12, 10.91], [3.08, 2.21, 3.8], [4.73, 1.12, 7.51], [12.02, 10.0, 4.65], [4.79, 7.71, 2.81], [4.43, 7.02, 6.34], [4.87, 4.68, 0.88], [0.03, 0.95, 11.24], [8.94, 5.13, 11.84], [1.73, 9.65, 10.48]]}}, "density": {"method": "The volume that VASP's r²SCAN gave after the learned potential's quench.", "known_error": "Against 31 measured amorphous metals it was 3% high on average, and its root-mean-square error in a change was 9%.", "g_per_cm3": 3.7}, "resistivity": {"method": "Calculated by the Kubo–Greenwood formula, in r²SCAN without spin, by our plane-wave PAW DFT code, at 500 eV on a shifted 3×3×3 mesh. The formula's delta function is broadened to a half-width of 0.1 eV at 1/e of its height. The conductivity is averaged over the axes. The structure is VASP's relaxed one, with no thermal motion, so the temperature enters only by the Fermi function. Spin–orbit coupling, localisation beyond the cell, and a real sample's impurities, voids and surfaces are left out.", "known_error": "It narrowly missed our bar on 93 measured amorphous metals with under 40% of Mn, Fe and Co. It was about 10% low on average, and the root-mean-square error of the logarithm was 26% (32% among films), against 53% for one constant. By a split made afterwards, the 71 that are based on transition metals give 21% against 28%, with 83% of clearly different pairs in the right order, where our bar is 85%. All ten that measure over 300 µΩ cm came out at 0.4 to 0.7 of that. Only one of the 93 held nitrogen, and none was a boride or phosphide of an early transition metal.", "at_300_k_microohm_cm": 108.0, "at_other_broadenings_microohm_cm": {"0.05 eV": 116.0, "0.2 eV": 109.0, "0.4 eV": 111.0}, "notes_on_the_results": {"cautions": ["Among the checked alloys that were calculated at 100 to 200 µΩ cm, one constant did as well as this method (22%), so a small difference from another such alloy may not be real."]}}, "density_of_states": {"method": "Our sums over the same levels, in r²SCAN without spin, by our plane-wave PAW DFT code, each broadened by exp(−x²/s²) with s = 0.15 eV, and counting both spins.", "known_error": "It wasn't checked against measurements. A measured Sommerfeld coefficient is larger than the bare one, by the electrons' coupling to vibrations and spins.", "at_the_fermi_level_per_ev_and_atom": 0.4}, "run_times": ["r²SCAN ground state and Kubo–Greenwood sums in our DFT code (100 atoms): 103 s on 16 vCPUs (AMD EPYC)."]}